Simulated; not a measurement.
{"formula": "CaYNi4In2", "space_group": "Pmm2", "property": "plasma frequency and Fermi velocity", "method": {"name": "r²SCAN", "program": "The DFT code and BoltzTraP2 26.3.1", "known_error": "In our tests on 28 metals, its plasma frequencies missed the measured ones by 13% in the median and were mostly too high, most of all in the magnets Fe and FeSn, at 1.7 and 2.6 times the measured."}, "notes": ["BoltzTraP2 interpolated the bands from 630 irreducible k-points. The sums over the Fermi surface are at 300 K, without spin–orbit coupling. The plasma frequency is Drude's, unscreened. All electrons are taken to have one mean free path λ, which isn't calculated. Correlations that make electrons heavier are left out."], "values": {"plasma_frequency_eV": 3.72, "rms_fermi_velocity_1e5_m_per_s": 3.71, "resistivity_times_mean_free_path_1e-16_ohm_m2": 14.6, "lowest_plasma_frequency_eV": 3.61, "highest_plasma_frequency_eV": 3.81, "resistivity_times_mean_free_path_along_best_axis_1e-16_ohm_m2": 13.3, "resistivity_times_mean_free_path_along_worst_axis_1e-16_ohm_m2": 17.3}, "structure": {"cell": {"a": 3.995, "b": 5.064, "c": 7.023}, "sites": [["Ca", "1a", 0, 0, 0], ["Y", "1b", 0, 0.5, 0.4427], ["Ni", "1a", 0, 0, 0.6135], ["Ni", "1b", 0, 0.5, 0.8183], ["Ni", "2h", 0.5, 0.2536, 0.7103], ["In", "1c", 0.5, 0, 0.3728], ["In", "1d", 0.5, 0.5, 0.0598]], "relaxed_in": "r²SCAN", "starting_structure": "a calculated one from the Open Quantum Materials Database"}, "ground_state": {"method": "r²SCAN", "program": "dft", "energy_above_hull_meV_per_atom": 48, "magnetic_order": "none"}, "notes_on_the_results": {"notes": ["The plasma frequency is 3.81 eV along b, 3.72 along a and 3.61 along c, with a root mean square of 3.72. On their own k-mesh, these sums have 0.68 states per eV and atom at the Fermi level.", "The resistivity times λ is 13.3 × 10⁻¹⁶ Ω m² along a, 13.9 along b and 17.3 along c, with a harmonic mean of 14.6."]}, "run_times": {"this_property": ["r²SCAN single point with band energies (8 atoms, 300 k-points, bands at 100 k-points): 29 s on 4 vCPUs (AMD EPYC).", "r²SCAN single point with band energies, 4 runs (8 atoms, 300 k-points): from 12 s (bands at 260 k-points) to 22 s (bands at 630 k-points) on 16 vCPUs (AMD EPYC), summing to 72 s.", "BoltzTraP2, band interpolation and Boltzmann transport, 3 runs (8 atoms, 6 bands): from 5 s (100 irreducible k-points) to 7 s (630 irreducible k-points) on 4 vCPUs (AMD EPYC), summing to 17 s.", "Together these used 22 vCPU-minutes."]}}